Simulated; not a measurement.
{"formula": "Rb2ZrSe3", "space_group": "Cmcm", "property": "relaxed structure and formation energy", "method": {"name": "r²SCAN+rVV10", "program": "dft"}, "notes": ["A learned potential took the relaxation's first steps, and DFT finished it. No distortion of lower symmetry was looked for, except any that an order of spins or orbitals brings, so the crystal may be unstable against one.", "The hull is built from a list of measured and predicted phases of these elements, in the same method. Most of those were relaxed by a learned potential and then loosely by DFT, which in a few left the potential's cell as it was.", "In our tests the cohesive energies of 22 transition metals missed by 0.4 eV per atom on average, and a compound carries its elements' errors in proportion.", "A label such as Se1 counts that element's sites, in the structure's order.", "The formation energy is relative to bcc Rb, ω-Zr (lower in r²SCAN+rVV10 than its usual form) and trigonal Se.", "The gap in r²SCAN+rVV10 is typically 20 to 30% too narrow, by our tests."], "structure": {"cell": {"a": 12.544, "b": 9.136, "c": 7.108}, "sites": [["Rb", "8g", 0.1562, 0.1674, 0.25], ["Zr", "4c", 0, 0.5857, 0.25], ["Se", "4c", 0, 0.8562, 0.25], ["Se", "8e", 0.3557, 0, 0]], "relaxed_in": "r²SCAN+rVV10", "before_relaxation": {"source": "a calculated one from the Alexandria database", "space_group": "Cmcm", "cell": {"a": 13.002, "b": 9.197, "c": 7.201}, "sites": [["Rb", "8g", 0.1589, 0.1652, 0.25], ["Zr", "4c", 0, 0.5857, 0.25], ["Se", "4c", 0, 0.8563, 0.25], ["Se", "8e", 0.3595, 0, 0]]}}, "values": {"formation_energy_eV_per_atom": -1.586, "energy_above_hull_meV_per_atom": 0, "cohesive_energy_eV_per_atom": 4.21, "band_gap_eV": 1.59, "gap_is_direct": true, "least_direct_gap_eV": 1.59, "density_g_per_cm3": 4.07, "volume_Å3_per_atom": 33.94, "magnetic_order": "none", "dimensions_of_bonding": 3, "is_polar": false, "nearest_neighbours_Å": {"Zr–Se": 2.47, "Rb–Se": 3.43}, "neighbours": {"Rb": "7 Se (5 at 3.43 to 3.52 and 2 at 4.06 Å) and 1 Rb at 3.92 Å [1 more Se at 4.64 Å]", "Zr": "5 Se (1 at 2.47 and 4 at 2.66 Å) [ZrSe₅ square pyramid]", "Se1": "1 Zr at 2.47 Å and 6 Rb (2 at 3.45 and 4 at 4.06 Å)", "Se2": "2 Zr at 2.66 Å (94° apart) and 4 Rb (2 at 3.43 and 2 at 3.52 Å)"}, "shortest_distances_of_other_pairs_Å": {"Zr–Zr": 3.88}, "lowest_mixture_of_other_formulas": [{"formula": "Rb4ZrSe4", "space_group": "P4_2/nmc", "share_of_atoms": 0.562, "formation_energy_eV_per_atom": -1.508, "structure_is_from": "Alexandria"}, {"formula": "RbZr2Se4", "space_group": "P2/m", "share_of_atoms": 0.292, "formation_energy_eV_per_atom": -1.625, "structure_is_by_analogy": true}, {"formula": "Rb2ZrSe4", "space_group": "Pbca", "share_of_atoms": 0.146, "formation_energy_eV_per_atom": -1.399, "structure_is_by_analogy": true}], "energy_above_that_mixture_meV_per_atom": -60}, "notes_on_the_results": {"notes": ["Through its 5 Se, Zr shares edges with 2 Zr. That count leaves out Rb.", "Learned potentials relaxed some other structures of this formula and put them higher, and DFT didn't calculate them, so one may still be lower. The nearest are in space groups P2_1/c and C2/m, and are estimated to lie about 15 and 35 meV per atom higher.", "The relaxed crystal is itself among the listed phases, one built by analogy with a form of Cs₂ZrSe₃.", "No moments survive from a start with parallel spins.", "The band gap is direct, at the zone-boundary point k = (1, 0, 0). Here k is in the reciprocal axes of the conventional cell."], "on_the_method": {"known_error": "On compounds with a large volume per atom in our tests, it missed measured formation enthalpies by 0.06 eV per atom and volumes by 1.7% on average. Its competing phases and elements may have used any of our builds. Put on one zero, their energies agreed within 0.13 meV per atom in nine of ten, but about one magnetic run in fifty ended in another state."}}, "run_times": {"relaxation_and_ground_state": ["The learned potential PET-MAD, first guess at the structure, which DFT may not use (12 atoms): 11 s on 4 vCPUs (AMD EPYC).", "r²SCAN+rVV10 single point, 2 runs (12 atoms): 13 s (24 k-points, spin-polarised) and 24 s (90 k-points) on 4 vCPUs (Intel Xeon).", "r²SCAN+rVV10 relaxation (12 atoms, 24 k-points, 6 steps): 20 s on 4 vCPUs (Intel Xeon).", "r²SCAN+rVV10 single point with band energies (12 atoms, 24 k-points, bands at 58 k-points): 9 s on 16 vCPUs (AMD EPYC).", "r²SCAN+rVV10 single point with band energies (12 atoms, 24 k-points, bands at 4 k-points): 12 s on 4 vCPUs (Intel Xeon).", "Together these used 7.7 vCPU-minutes."]}}